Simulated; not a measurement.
{"formula": "SnVSe4", "space_group": "C2/m", "property": "one free layer's structure and bands, and the energy to peel it off the crystal", "method": {"name": "r²SCAN+rVV10", "program": "dft", "known_error": "Layers with moments or a Hubbard U are all but untested against measurement, and in our tests of r²SCAN+rVV10 on others its exfoliation energies lay within the wide scatter of measurements for three crystals and 35% under the one measurement for a fourth, and of gapless layers only graphene has been compared, whose work function it put 0.3 eV too low."}, "notes": ["The layer's values leave out spin–orbit coupling.", "The free layer keeps the order of spins that it has within the crystal, though the crystal as a whole is antiferromagnetic, and no other was tried.", "r²SCAN can give a metal moments that the real one lacks, so the layer's may be false, and so may the bands that it has with them.", "The shortest contact between the crystal's layers is Se–Se.", "The layer was relaxed with about 14 Å of vacuum between its images, keeping its symmetry, and wasn't tested for distortions or unstable vibrations. Its cell is converged to about 0.3% by its stress, with any steps made between relaxations in fixed cells.", "The space group and the ground state are the bulk crystal's, as are the sizes of the errors in the later notes, though their warnings about the method hold for the layer too.", "The remaining notes are on the crystal's structure and ground state.", "Without a U, r²SCAN+rVV10 can turn an insulating sulfide or selenide with moments into a metal, as r²SCAN did GaV₄S₈ in our tests, though most such metals had no gap in HSE06 either.", "r²SCAN+rVV10 can give a metal moments that are too large, or that the real one lacks, and can choose the wrong order."], "caution": "Some of these results are doubtful; see the notes after them.", "structure": {"free_layer": {"layer_group_in_its_standard_setting": "p2/m11", "cell": {"a": 3.541, "b": 13.087, "gamma": 90.0}, "columns": ["element", "x", "y", "height_Å", "moment_within_its_sphere_μB"], "atoms": [["Sn", 0.0, 0.7478, -0.038, 0.01], ["Sn", 0.0, 0.2522, 0.038, 0.01], ["V", 0.5, 0.0, 0.0, -1.09], ["V", 0.5, 0.5, 0.0, 1.48], ["Se", 0.5, 0.6544, -1.597, -0.04], ["Se", 0.5, 0.1532, -1.527, 0.08], ["Se", 0.0, 0.9231, -1.507, 0.1], ["Se", 0.0, 0.4215, -1.498, -0.12], ["Se", 0.0, 0.5785, 1.498, -0.12], ["Se", 0.0, 0.0769, 1.507, 0.1], ["Se", 0.5, 0.8468, 1.527, 0.08], ["Se", 0.5, 0.3456, 1.597, -0.04]], "relaxed_in": "r²SCAN+rVV10"}, "bulk_crystal": {"cell": {"a": 13.372, "b": 3.604, "c": 6.596, "beta": 118.59}, "sites": [["Sn", "2a", 0, 0, 0], ["V", "2d", 0, 0.5, 0.5], ["Se", "4i", 0.1256, 0, 0.7763], ["Se", "4i", 0.3692, 0, 0.6818]], "relaxed_in": "r²SCAN+rVV10", "starting_structure": "a calculated one from the Alexandria database"}}, "values": {"exfoliation_energy_meV_per_Å2": 18.9, "exfoliation_energy_meV_per_atom": 75, "exfoliation_energy_from_a_better_stacking_meV_per_Å2": 19.8, "layer_band_gap_eV": 0.0, "layer_states_at_fermi_level_per_eV_per_atom": 0.25, "layer_band_overlap_eV": 0.6, "layer_work_function_eV": 5.89, "layer_magnetic_order": "ferrimagnetic", "layer_net_moment_μB_per_formula_unit": 0.27, "layer_thickness_between_outermost_nuclei_Å": 3.19, "layer_strain_when_freed_percent": {"least": -1.7, "greatest": -0.8}, "layer_spacing_in_the_crystal_Å": 5.87, "shortest_contact_between_layers_Å": 3.44}, "ground_state": {"method": "r²SCAN+rVV10", "program": "dft", "energy_above_hull_meV_per_atom": 77, "magnetic_order": "antiferromagnetic"}, "notes_on_the_results": {"notes": ["By an estimate from runs of rigid layers, the crystal would gain 0.8 meV/Å² by sliding its layers to another stacking.", "The layer's bands overlap only slightly, and the method makes gaps too narrow, so the real layer may have one."]}, "run_times": {"this_property": ["r²SCAN+rVV10 single point, 11 runs (12 atoms, spin-polarised): from 35 s (80 k-points, cell with vacuum) to 8.3 min (900 k-points) on 16 vCPUs (AMD EPYC), summing to 29 min.", "r²SCAN+rVV10 relaxation in a fixed cell, 4 runs (12 atoms, 75 k-points, spin-polarised, cell with vacuum): from 28 s (5 steps) to 49 s (6 steps) on 16 vCPUs (AMD EPYC), summing to 2.7 min.", "r²SCAN+rVV10 single point with band energies, 3 runs (12 atoms, 80 k-points, spin-polarised, cell with vacuum): from 33 s (bands at 15 k-points) to 77 s (bands at 111 k-points) on 16 vCPUs (AMD EPYC), summing to 2.5 min.", "Together these used 9.1 vCPU-hours."]}}